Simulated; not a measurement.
{"material": "RhGa on GaAs(001)", "family": "metallic compounds on III–V and II–VI semiconductors", "design": {"semiconductor": "GaAs", "face": "(001)", "contact": "RhGa"}, "name": "RhGa on GaAs(001)", "semiconductor": "GaAs", "semiconductor_face": "(001)", "contact": "RhGa", "contact_structure": "relaxed from COD 1540930", "contact_space_group": "Pm-3m", "spin": "none, so any magnetic order is left out", "terminating_element": null, "segregated_element": null, "method": "Periodic cells of alternating semiconductor and contact, each with two interfaces and its own orientation of the contact, which takes the strain. The learned potential PET-MAD chose each cell's endings and arrangement. Our DFT code then relaxed all but the semiconductor's middle in r²SCAN (PAW, 480 eV). A barrier joins r²SCAN's Fermi level to the bulk's HSE06 band edges through the electrostatic potential in that middle, with spin–orbit coupling in the valence edge. It and the interface energy are means of the cell's two interfaces. The interface energy is against the bulk semiconductor and the strained contact, whose strain energy is the learned potential's, at the chemical potentials given, and against the pure element for any added atoms. A relaxation has settled once its forces are under 0.12 eV/Å and the next step promises under 0.03 eV, or once they are under 0.35 eV/Å and two steps have gained under 0.03 eV.", "check_against_measurements": {"summary": "This method failed its comparison with measurements on such contacts. Against 47 published barriers of cleanly laid contacts on III–V crystals, nearly all pure metals and two on an antimony-covered face, it was 0.30 eV off (root mean square), and 0.19 eV too low on average. The difference between two contacts on one crystal was 0.22 eV off, which is worse than the 0.17 eV of predicting none, though the difference between two semiconductors under one metal did beat that. These compounds, the ordered alloys and interface energies are unchecked. So these values are this method's, and aren't known to be a real contact's.", "properties": {}}, "notes": ["arsenic's chemical potential is against its layers as r²SCAN relaxed them, which lie much further apart than in grey arsenic", "every interface is clean and at 0 K; the search lets the outer 3 to 4 Å of each crystal mix, which for a reactive metal can take up most or all of the contact, as that may be only 11 Å thick", "the search is short and can miss the lowest arrangement, and the barriers have no image lowering or band bending", "the k-mesh is shifted to leave out the zone's centre, so states at a band's very edge aren't sampled; a negative barrier means that the Fermi level lies in the band, and its size is rough", "VASP supplied the band edges' small steps from the k-mesh to the true extrema, and the spin–orbit shift"], "electron_barrier_eV": 0.59, "hole_barrier_eV": 0.63, "hse06_band_gap_eV": 1.23, "interface_energy_J_per_m2": 0.95, "values_are": "means over the cells", "cells_without_a_result": 0, "barrier_standard_error_eV": 0.09, "barrier_standard_error_is": "from these cells' scatter", "chemical_potentials_against_the_elements_eV": {"Ga": -0.45, "As": -0.45, "Rh": -1.0}, "cells": [{"contact_face": "(110)", "contact_strains_percent": [0.1, -5.6], "area_angstrom2": 96.5, "formula": "As48Ga104Rh56", "electron_barrier_eV": 0.56, "hole_barrier_eV": 0.66, "interface_energy_J_per_m2": 0.61, "k_mesh": [4, 2, 1], "largest_force_eV_per_angstrom": 0.115, "relaxation_settled": true, "thickest_mixed_layer_angstrom": 0.0, "contact_atoms": 112, "contact_atoms_over_3.6_angstrom_from_the_semiconductors": 80, "structure_from_the_learned_potential": {"lattice_angstrom": [[8.019, 0.0, 0.0], [0.0, 12.029, 0.0], [-4.018, 1.516, 38.929]], "species": ["Ga", "Ga", "Ga", "Ga", "Ga", "Ga", "Ga", "Ga", "Rh", "Rh", "Rh", "Rh", "Rh", "Rh", "Rh", "Rh", "Ga", "Ga", "Ga", "Ga", "Rh", "Rh", "Rh", "Rh", "Rh", "Rh", "Rh", "Rh", "Ga", "Ga", "Ga", "Ga", "As", "As", "As", "As", "As", "As", "Ga", "Ga", "Ga", "Ga", "Ga", "Ga", "As", "As", "As", "As", "As", "As", "Ga", "Ga", "Ga", "Ga", "Ga", "Ga", "As", "As", "As", "As", "As", "As", "Ga", "Ga", "Ga", "Ga", "Ga", "Ga", "As", "As", "As", "As", "As", "As", "Ga", "Ga", "Ga", "Ga", "Ga", "Ga", "As", "As", "As", "As", "As", "As", "Ga", "Ga", "Ga", "Ga", "Ga", "Ga", "As", "As", "As", "As", "As", "As", "Ga", "Ga", "Ga", "Ga", "Ga", "Ga", "As", "As", "As", "As", "As", "As", "Ga", "Ga", "Ga", "Ga", "Ga", "Ga", "As", "As", "As", "As", "As", "As", "Ga", "Ga", "Ga", "Ga", "Ga", "Ga", "Rh", "Rh", "Ga", "Ga", "Ga", "Ga", "Ga", "Ga", "Ga", "Ga", "Rh", "Rh", "Rh", "Rh", "Rh", "Rh", "Rh", "Rh", "Rh", "Rh", "Rh", "Rh", "Rh", "Rh", "Ga", "Ga", "Ga", "Ga", "Ga", "Ga", "Ga", "Ga", "Rh", "Ga", "Rh", "Ga", "Rh", "Ga", "Rh", "Ga", "Rh", "Ga", "Rh", "Ga", "Rh", "Ga", "Rh", "Ga", "Rh", "Ga", "Rh", "Ga", "Rh", "Ga", "Rh", "Ga", "Rh", "Ga", "Rh", "Ga", "Rh", "Ga", "Rh", "Ga", "Rh", "Ga", "Rh", "Ga", "Rh", "Ga", "Rh", "Ga", "Rh", "Ga", "Rh", "Ga", "Rh", "Ga", "Rh", "Ga"], "cartesian_positions_angstrom": [[8.025, 10.011, -15.854], [4.015, 10.011, -15.854], [8.025, 3.997, -15.809], [4.015, 3.997, -15.809], [8.025, 7.008, -15.79], [4.015, 7.008, -15.79], [8.025, 0.986, -15.788], [4.015, 0.986, -15.788], [2.01, 11.525, -15.926], [6.02, 11.525, -15.926], [6.02, 8.498, -15.929], [2.01, 8.498, -15.929], [2.01, 5.507, -15.885], [6.02, 5.507, -15.885], [6.02, 2.487, -15.882], [2.01, 2.487, -15.882], [6.018, 10.013, -13.725], [2.008, 10.013, -13.725], [2.007, 3.999, -13.684], [6.017, 3.999, -13.684], [8.022, 11.468, -13.678], [4.012, 11.468, -13.678], [8.023, 8.558, -13.678], [4.013, 8.558, -13.678], [4.012, 5.511, -13.642], [8.022, 5.511, -13.642], [8.021, 2.485, -13.639], [4.012, 2.485, -13.639], [2.008, 7.048, -13.526], [6.017, 0.949, -13.524], [6.018, 7.048, -13.526], [2.007, 0.949, -13.524], [-0.002, 10.017, -11.59], [4.008, 10.017, -11.59], [4.011, 5.263, -11.2], [0.003, 2.738, -11.198], [0.002, 5.262, -11.2], [4.012, 2.738, -11.198], [6.014, 10.019, -10.148], [2.004, 10.019, -10.148], [6.016, 2.159, -9.852], [2.006, 2.158, -9.852], [6.014, 5.851, -9.855], [2.004, 5.85, -9.855], [2.006, 12.027, -8.659], [6.016, -0.002, -8.659], [6.016, 8.011, -8.659], [2.007, 8.01, -8.659], [6.021, 4.005, -8.279], [2.011, 4.005, -8.279], [4.011, 12.018, -7.183], [0.001, 12.018, -7.184], [0.002, 8.026, -7.184], [4.012, 8.026, -7.184], [0.006, 4.008, -6.92], [4.015, 4.009, -6.92], [4.01, 1.943, -5.658], [4.01, 6.072, -5.657], [4.01, 10.022, -5.72], [8.02, 1.943, -5.658], [8.02, 6.072, -5.657], [8.02, 10.022, -5.72], [6.015, 10.024, -4.253], [6.015, 2.005, -4.253], [6.015, 6.015, -4.253], [2.005, 10.024, -4.253], [2.005, 2.005, -4.253], [2.005, 6.015, -4.253], [6.015, 0.0, -2.835], [6.015, 4.01, -2.835], [6.015, 8.019, -2.835], [2.005, 12.029, -2.835], [2.005, 4.01, -2.835], [2.005, 8.019, -2.835], [0.0, 8.019, -1.418], [0.0, 0.0, -1.418], [0.0, 4.01, -1.418], [4.01, 8.019, -1.418], [4.01, 0.0, -1.418], [4.01, 4.01, -1.418], [0.0, 10.024, 0.0], [0.0, 2.005, 0.0], [0.0, 6.015, 0.0], [4.01, 10.024, 0.0], [4.01, 2.005, 0.0], [4.01, 6.015, 0.0], [2.005, 6.015, 1.418], [2.005, 10.024, 1.418], [2.005, 2.005, 1.418], [6.015, 6.015, 1.418], [6.015, 10.024, 1.418], [6.015, 2.005, 1.418], [2.005, 8.019, 2.835], [2.005, 12.029, 2.835], [2.005, 4.01, 2.835], [6.015, 8.019, 2.835], [6.015, 12.029, 2.835], [6.015, 4.01, 2.835], [4.01, 4.01, 4.253], [4.01, 8.019, 4.253], [4.01, 0.0, 4.253], [8.019, 4.01, 4.253], [8.019, 8.019, 4.253], [8.019, 0.0, 4.253], [4.008, 6.025, 5.68], [4.009, 10.024, 5.665], [4.01, 1.994, 5.68], [8.018, 6.025, 5.68], [8.018, 10.024, 5.665], [8.019, 1.994, 5.681], [2.003, 6.079, 7.1], [6.013, 6.078, 7.101], [2.004, 1.945, 7.101], [6.013, 1.944, 7.102], [6.013, 10.026, 7.079], [2.003, 10.027, 7.078], [6.013, 4.012, 8.462], [2.003, 4.013, 8.461], [6.012, 11.98, 8.556], [2.002, 11.981, 8.555], [6.01, 8.068, 8.555], [2.0, 8.069, 8.555], [-0.002, 4.012, 9.889], [4.007, 4.012, 9.889], [4.004, 8.275, 10.032], [8.014, 8.274, 10.032], [-0.004, 11.779, 10.034], [4.005, 11.779, 10.034], [4.007, 10.022, 11.982], [-0.002, 10.022, 11.982], [6.014, 5.527, 12.06], [2.005, 2.485, 12.062], [6.014, 2.484, 12.062], [2.004, 5.527, 12.06], [2.003, 8.512, 12.151], [6.013, 8.512, 12.151], [6.013, 11.532, 12.156], [2.004, 11.531, 12.155], [-0.001, 4.007, 12.26], [4.009, 4.007, 12.26], [-0.002, 7.041, 12.254], [4.008, 7.041, 12.254], [-0.001, 0.973, 12.257], [4.008, 0.973, 12.257], [2.004, 10.021, 14.388], [6.014, 10.021, 14.387], [6.013, 4.008, 14.455], [2.003, 4.008, 14.455], [2.003, 7.018, 14.465], [2.003, 0.996, 14.465], [6.013, 7.018, 14.465], [6.013, 0.996, 14.464], [4.009, 8.526, 14.329], [-0.0, 8.526, 14.329], [-0.0, 11.516, 14.329], [4.009, 11.516, 14.329], [-0.0, 5.513, 14.368], [4.009, 5.513, 14.368], [-0.0, 2.502, 14.369], [4.009, 2.502, 14.369], [-0.002, 10.021, 16.548], [2.004, 8.518, 16.553], [4.008, 10.021, 16.548], [6.013, 8.518, 16.553], [-0.002, 1.0, 16.591], [2.004, 11.525, 16.55], [4.008, 1.0, 16.591], [6.013, 11.525, 16.55], [-0.002, 4.01, 16.6], [2.003, 2.508, 16.564], [4.008, 4.01, 16.6], [6.013, 2.508, 16.564], [-0.002, 7.016, 16.596], [2.003, 5.51, 16.566], [4.008, 7.016, 16.596], [6.013, 5.51, 16.566], [6.012, 10.022, 18.713], [-0.002, 8.518, 18.728], [2.002, 10.022, 18.713], [4.008, 8.518, 18.728], [6.012, 1.002, 18.732], [-0.002, 11.525, 18.721], [2.002, 1.002, 18.732], [4.008, 11.525, 18.721], [6.012, 4.012, 18.748], [-0.002, 2.507, 18.739], [2.002, 4.012, 18.748], [4.008, 2.507, 18.739], [6.012, 7.016, 18.745], [-0.002, 5.513, 18.749], [2.002, 7.016, 18.745], [4.008, 5.513, 18.749], [4.007, 10.022, 20.869], [6.012, 8.516, 20.898], [-0.003, 10.022, 20.869], [2.002, 8.516, 20.898], [4.007, 1.004, 20.878], [6.012, 11.527, 20.885], [-0.003, 1.004, 20.878], [2.002, 11.527, 20.885], [4.007, 4.01, 20.908], [6.012, 2.51, 20.903], [-0.003, 4.01, 20.908], [2.002, 2.51, 20.903], [4.007, 7.018, 20.904], [6.012, 5.514, 20.92], [-0.003, 7.018, 20.904], [2.002, 5.514, 20.92]]}, "structure_relaxed_in_r2scan": {"lattice_angstrom": [[8.019, 0.0, 0.0], [0.0, 12.029, 0.0], [-4.008, 1.473, 38.936]], "species": ["Ga", "Ga", "Ga", "Ga", "Ga", "Ga", "Ga", "Ga", "Rh", "Rh", "Rh", "Rh", "Rh", "Rh", "Rh", "Rh", "Ga", "Ga", "Ga", "Ga", "Rh", "Rh", "Rh", "Rh", "Rh", "Rh", "Rh", "Rh", "Ga", "Ga", "Ga", "Ga", "As", "As", "As", "As", "As", "As", "Ga", "Ga", "Ga", "Ga", "Ga", "Ga", "As", "As", "As", "As", "As", "As", "Ga", "Ga", "Ga", "Ga", "Ga", "Ga", "As", "As", "As", "As", "As", "As", "Ga", "Ga", "Ga", "Ga", "Ga", "Ga", "As", "As", "As", "As", "As", "As", "Ga", "Ga", "Ga", "Ga", "Ga", "Ga", "As", "As", "As", "As", "As", "As", "Ga", "Ga", "Ga", "Ga", "Ga", "Ga", "As", "As", "As", "As", "As", "As", "Ga", "Ga", "Ga", "Ga", "Ga", "Ga", "As", "As", "As", "As", "As", "As", "Ga", "Ga", "Ga", "Ga", "Ga", "Ga", "As", "As", "As", "As", "As", "As", "Ga", "Ga", "Ga", "Ga", "Ga", "Ga", "Rh", "Rh", "Ga", "Ga", "Ga", "Ga", "Ga", "Ga", "Ga", "Ga", "Rh", "Rh", "Rh", "Rh", "Rh", "Rh", "Rh", "Rh", "Rh", "Rh", "Rh", "Rh", "Rh", "Rh", "Ga", "Ga", "Ga", "Ga", "Ga", "Ga", "Ga", "Ga", "Rh", "Ga", "Rh", "Ga", "Rh", "Ga", "Rh", "Ga", "Rh", "Ga", "Rh", "Ga", "Rh", "Ga", "Rh", "Ga", "Rh", "Ga", "Rh", "Ga", "Rh", "Ga", "Rh", "Ga", "Rh", "Ga", "Rh", "Ga", "Rh", "Ga", "Rh", "Ga", "Rh", "Ga", "Rh", "Ga", "Rh", "Ga", "Rh", "Ga", "Rh", "Ga", "Rh", "Ga", "Rh", "Ga", "Rh", "Ga"], "cartesian_positions_angstrom": [[8.02, 10.048, -15.843], [4.01, 10.048, -15.843], [8.02, 4.034, -15.796], [4.01, 4.034, -15.796], [8.02, 7.041, -15.765], [4.01, 7.041, -15.765], [8.02, 1.019, -15.76], [4.01, 1.019, -15.76], [2.006, 11.559, -15.914], [6.015, 11.559, -15.914], [6.015, 8.534, -15.92], [2.006, 8.534, -15.92], [2.006, 5.544, -15.873], [6.015, 5.544, -15.873], [6.015, 2.52, -15.871], [2.006, 2.52, -15.871], [6.015, 10.049, -13.734], [2.005, 10.049, -13.734], [2.006, 4.034, -13.668], [6.015, 4.034, -13.668], [8.02, 11.489, -13.666], [4.01, 11.489, -13.666], [8.02, 8.606, -13.672], [4.01, 8.606, -13.672], [4.01, 5.536, -13.629], [8.02, 5.536, -13.629], [8.02, 2.532, -13.628], [4.011, 2.532, -13.628], [2.005, 7.073, -13.517], [6.015, 0.989, -13.513], [6.015, 7.073, -13.517], [2.006, 0.989, -13.513], [-0.003, 10.044, -11.582], [4.006, 10.044, -11.581], [4.01, 5.292, -11.182], [0.001, 2.77, -11.181], [-0.0, 5.292, -11.182], [4.011, 2.77, -11.181], [6.012, 10.041, -10.15], [2.002, 10.041, -10.15], [6.015, 2.177, -9.845], [2.006, 2.177, -9.845], [6.014, 5.875, -9.842], [2.004, 5.875, -9.842], [2.005, 12.046, -8.658], [6.015, 0.017, -8.658], [6.016, 8.037, -8.656], [2.006, 8.037, -8.656], [6.02, 4.025, -8.273], [2.01, 4.024, -8.273], [4.01, 12.027, -7.18], [-0.0, 12.027, -7.18], [0.0, 8.037, -7.177], [4.01, 8.037, -7.177], [0.004, 4.018, -6.917], [4.014, 4.018, -6.917], [4.011, 1.953, -5.658], [4.01, 6.081, -5.656], [4.01, 10.032, -5.717], [8.02, 1.953, -5.658], [8.02, 6.081, -5.656], [8.02, 10.032, -5.717], [6.015, 10.024, -4.253], [6.015, 2.005, -4.253], [6.015, 6.015, -4.253], [2.005, 10.024, -4.253], [2.005, 2.005, -4.253], [2.005, 6.015, -4.253], [6.015, 0.0, -2.835], [6.015, 4.01, -2.835], [6.015, 8.019, -2.835], [2.005, 12.029, -2.835], [2.005, 4.01, -2.835], [2.005, 8.019, -2.835], [0.0, 8.019, -1.418], [0.0, 0.0, -1.418], [0.0, 4.01, -1.418], [4.01, 8.019, -1.418], [4.01, 0.0, -1.418], [4.01, 4.01, -1.418], [0.0, 10.024, 0.0], [0.0, 2.005, 0.0], [0.0, 6.015, 0.0], [4.01, 10.024, 0.0], [4.01, 2.005, 0.0], [4.01, 6.015, 0.0], [2.005, 6.015, 1.418], [2.005, 10.024, 1.418], [2.005, 2.005, 1.418], [6.015, 6.015, 1.418], [6.015, 10.024, 1.418], [6.015, 2.005, 1.418], [2.005, 8.019, 2.835], [2.005, 12.029, 2.835], [2.005, 4.01, 2.835], [6.015, 8.019, 2.835], [6.015, 12.029, 2.835], [6.015, 4.01, 2.835], [4.01, 4.01, 4.253], [4.01, 8.019, 4.253], [4.01, 0.0, 4.253], [8.019, 4.01, 4.253], [8.019, 8.019, 4.253], [8.019, 0.0, 4.253], [4.01, 6.026, 5.677], [4.01, 10.023, 5.658], [4.01, 1.991, 5.679], [8.019, 6.026, 5.677], [8.02, 10.023, 5.658], [8.021, 1.991, 5.68], [2.005, 6.074, 7.093], [6.014, 6.074, 7.095], [2.005, 1.936, 7.101], [6.015, 1.939, 7.096], [6.015, 10.019, 7.063], [2.005, 10.021, 7.065], [6.017, 4.007, 8.45], [2.007, 4.008, 8.449], [6.016, 11.966, 8.539], [2.007, 11.965, 8.55], [6.014, 8.07, 8.541], [2.004, 8.069, 8.541], [0.002, 4.008, 9.869], [4.012, 4.007, 9.87], [4.01, 8.271, 10.019], [8.019, 8.271, 10.019], [-0.004, 11.758, 10.019], [4.017, 11.758, 10.018], [4.012, 10.016, 11.979], [0.001, 10.016, 11.979], [6.016, 5.518, 12.035], [2.006, 2.487, 12.039], [6.016, 2.488, 12.038], [2.007, 5.518, 12.034], [2.006, 8.514, 12.148], [6.016, 8.511, 12.148], [6.016, 11.519, 12.138], [2.007, 11.519, 12.116], [0.002, 4.006, 12.233], [4.012, 4.005, 12.233], [0.002, 7.04, 12.222], [4.011, 7.04, 12.222], [0.001, 0.962, 12.222], [4.012, 0.962, 12.222], [2.007, 10.016, 14.359], [6.016, 10.016, 14.361], [6.017, 4.002, 14.446], [2.007, 4.004, 14.446], [2.007, 7.009, 14.448], [2.007, 0.992, 14.444], [6.016, 7.01, 14.448], [6.016, 0.992, 14.446], [4.011, 8.516, 14.302], [0.002, 8.516, 14.302], [0.003, 11.514, 14.299], [4.01, 11.514, 14.299], [0.001, 5.507, 14.333], [4.012, 5.507, 14.333], [0.002, 2.497, 14.329], [4.011, 2.497, 14.329], [0.001, 10.015, 16.543], [2.007, 8.512, 16.531], [4.012, 10.015, 16.543], [6.016, 8.511, 16.532], [0.002, 0.992, 16.588], [2.007, 11.518, 16.527], [4.012, 0.992, 16.588], [6.016, 11.518, 16.53], [0.002, 4.002, 16.605], [2.007, 2.502, 16.546], [4.012, 4.002, 16.605], [6.016, 2.502, 16.546], [0.002, 7.01, 16.593], [2.007, 5.502, 16.552], [4.012, 7.01, 16.593], [6.017, 5.502, 16.552], [6.016, 10.015, 18.707], [0.002, 8.51, 18.721], [2.007, 10.015, 18.706], [4.012, 8.51, 18.721], [6.016, 0.993, 18.723], [0.002, 11.519, 18.717], [2.007, 0.993, 18.723], [4.012, 11.519, 18.717], [6.016, 4.002, 18.758], [0.002, 2.499, 18.734], [2.007, 4.002, 18.758], [4.012, 2.499, 18.734], [6.016, 7.009, 18.74], [0.002, 5.506, 18.746], [2.007, 7.009, 18.74], [4.012, 5.506, 18.746], [4.012, 10.014, 20.868], [6.016, 8.508, 20.908], [0.002, 10.014, 20.868], [2.007, 8.508, 20.908], [4.012, 0.995, 20.876], [6.016, 11.52, 20.896], [0.002, 0.995, 20.876], [2.007, 11.52, 20.896], [4.012, 4.001, 20.917], [6.016, 2.499, 20.915], [0.002, 4.001, 20.917], [2.007, 2.499, 20.915], [4.012, 7.01, 20.906], [6.016, 5.507, 20.935], [0.002, 7.01, 20.906], [2.007, 5.507, 20.934]]}}, {"contact_face": "(100)", "contact_strains_percent": [-0.5, -0.5], "area_angstrom2": 80.4, "formula": "As45Ga85Rh36", "electron_barrier_eV": 0.36, "hole_barrier_eV": 0.87, "interface_energy_J_per_m2": 1.21, "k_mesh": [4, 4, 1], "largest_force_eV_per_angstrom": 0.051, "relaxation_settled": true, "thickest_mixed_layer_angstrom": 0.0, "contact_atoms": 81, "contact_atoms_over_3.6_angstrom_from_the_semiconductors": 63, "structure_from_the_learned_potential": {"lattice_angstrom": [[4.01, 8.019, 0.0], [-8.019, 4.01, 0.0], [-2.647, -0.09, 39.216]], "species": ["Ga", "Ga", "Ga", "Ga", "Ga", "Ga", "Ga", "Ga", "Ga", "Rh", "Rh", "Rh", "Rh", "Rh", "Rh", "Rh", "Rh", "Rh", "Ga", "Ga", "Ga", "Ga", "Ga", "Ga", "Ga", "Ga", "Ga", "As", "As", "As", "As", "As", "Ga", "Ga", "Ga", "Ga", "Ga", "As", "As", "As", "As", "As", "Ga", "Ga", "Ga", "Ga", "Ga", "As", "As", "As", "As", "As", "Ga", "Ga", "Ga", "Ga", "Ga", "As", "As", "As", "As", "As", "Ga", "Ga", "Ga", "Ga", "Ga", "As", "As", "As", "As", "As", "Ga", "Ga", "Ga", "Ga", "Ga", "As", "As", "As", "As", "As", "Ga", "Ga", "Ga", "Ga", "Ga", "As", "As", "As", "As", "As", "Ga", "Ga", "Ga", "Ga", "Ga", "As", "As", "As", "As", "As", "Ga", "Ga", "Ga", "Ga", "Ga", "As", "As", "As", "As", "As", "Ga", "Ga", "Ga", "Ga", "Ga", "Ga", "Ga", "Ga", "Ga", "Rh", "Rh", "Rh", "Rh", "Rh", "Rh", "Rh", "Rh", "Rh", "Ga", "Ga", "Ga", "Ga", "Ga", "Ga", "Ga", "Ga", "Ga", "Rh", "Rh", "Rh", "Rh", "Rh", "Rh", "Rh", "Rh", "Rh", "Ga", "Ga", "Ga", "Ga", "Ga", "Ga", "Ga", "Ga", "Ga", "Rh", "Rh", "Rh", "Rh", "Rh", "Rh", "Rh", "Rh", "Rh"], "cartesian_positions_angstrom": [[-1.278, 7.405, -16.594], [-3.976, 2.072, -16.586], [-1.274, 0.752, -16.589], [-2.66, 4.728, -16.576], [-6.656, 3.389, -16.586], [1.361, 6.046, -16.561], [-3.995, 8.755, -16.552], [-5.298, 6.09, -16.553], [0.056, 3.386, -16.541], [0.719, 8.096, -15.092], [-3.291, 6.752, -15.092], [3.352, 6.766, -15.087], [-7.264, 5.406, -15.06], [-0.652, 5.368, -15.032], [-1.971, 9.407, -15.024], [-1.977, 2.727, -15.001], [-4.669, 4.044, -15.012], [-5.974, 8.094, -14.782], [-1.276, 7.38, -13.604], [1.318, 6.165, -13.535], [-2.706, 4.712, -13.532], [-1.207, 0.758, -13.531], [-3.979, 2.037, -13.533], [-6.729, 3.365, -13.516], [-3.932, 8.731, -13.464], [-5.204, 6.096, -13.474], [0.011, 3.405, -13.446], [-0.178, 1.948, -11.458], [-3.787, 10.146, -11.457], [-3.998, 5.383, -11.382], [-0.008, 6.928, -11.341], [0.036, 9.484, -11.134], [-6.1, 5.838, -10.05], [2.155, 6.181, -10.009], [-2.084, 6.138, -9.995], [-1.969, 2.039, -9.837], [-2.014, 9.926, -9.835], [2.0, 4.003, -8.734], [-1.986, 4.096, -8.561], [-6.025, 3.956, -8.484], [2.073, 8.051, -8.426], [-2.055, 7.987, -8.411], [0.039, 4.022, -7.168], [-3.987, 4.033, -7.109], [-4.105, 8.006, -7.105], [0.011, 7.999, -7.058], [-7.978, 3.996, -7.007], [-4.003, 2.016, -5.689], [-4.03, 6.016, -5.678], [-4.022, 9.99, -5.659], [0.015, 2.037, -5.688], [0.015, 5.985, -5.682], [2.005, 6.015, -4.253], [-2.005, 2.005, -4.253], [-2.005, 6.015, -4.253], [-2.005, 10.024, -4.253], [-6.015, 6.015, -4.253], [2.005, 8.019, -2.835], [-2.005, 4.01, -2.835], [-2.005, 8.019, -2.835], [-6.015, 4.01, -2.835], [2.005, 4.01, -2.835], [-4.01, 8.019, -1.418], [4.01, 8.019, -1.418], [0.0, 4.01, -1.418], [0.0, 8.019, -1.418], [-4.01, 4.01, -1.418], [-4.01, 10.024, 0.0], [0.0, 2.005, 0.0], [0.0, 6.015, 0.0], [-4.01, 2.005, 0.0], [-4.01, 6.015, 0.0], [-2.005, 6.015, 1.418], [-2.005, 10.024, 1.418], [-6.015, 6.015, 1.418], [2.005, 6.015, 1.418], [-2.005, 2.005, 1.418], [-2.005, 8.019, 2.835], [-6.015, 4.01, 2.835], [2.005, 4.01, 2.835], [2.005, 8.019, 2.835], [-2.005, 4.01, 2.835], [0.0, 4.01, 4.253], [0.0, 8.019, 4.253], [-4.01, 4.01, 4.253], [-4.01, 8.019, 4.253], [0.0, 0.0, 4.253], [-0.032, 6.026, 5.659], [-4.037, 1.99, 5.681], [-4.006, 6.034, 5.678], [-3.976, 10.009, 5.687], [0.012, 1.999, 5.689], [1.992, 5.978, 7.007], [-2.026, 1.998, 7.06], [-2.017, 6.112, 7.105], [-5.991, 5.996, 7.109], [-1.992, 9.992, 7.166], [-2.032, 4.065, 8.414], [2.04, 7.954, 8.427], [1.956, 4.024, 8.484], [-5.924, 3.994, 8.56], [-2.006, 8.028, 8.73], [-0.091, 4.019, 9.838], [-3.972, 11.997, 9.836], [-3.885, 4.096, 9.996], [0.168, 7.87, 10.007], [-4.178, 8.107, 10.043], [-0.532, 1.972, 11.136], [-3.091, 2.018, 11.338], [-4.663, 6.011, 11.376], [0.134, 5.795, 11.458], [-4.058, 10.202, 11.456], [-2.601, 10.018, 13.443], [-3.919, 7.208, 13.467], [-1.281, 5.945, 13.464], [1.372, 4.725, 13.511], [0.046, 1.973, 13.531], [2.772, 7.228, 13.526], [-5.294, 4.715, 13.532], [0.163, 8.71, 13.532], [-2.635, 3.278, 13.603], [-1.922, 7.984, 14.785], [-7.289, 3.984, 15.002], [-5.974, 6.676, 15.019], [-0.61, 3.98, 15.016], [-4.649, 2.66, 15.03], [-4.611, 9.271, 15.054], [-3.263, 5.297, 15.092], [0.758, 6.675, 15.086], [-1.922, 1.289, 15.095], [-3.926, 7.308, 16.551], [-2.621, 9.972, 16.539], [-1.262, 6.003, 16.549], [-5.289, 4.668, 16.576], [0.039, 8.667, 16.56], [1.392, 4.655, 16.582], [2.764, 7.292, 16.585], [0.074, 1.976, 16.583], [-2.612, 3.288, 16.592], [0.726, 6.654, 18.111], [-4.608, 9.312, 18.112], [-1.943, 7.987, 18.047], [-0.609, 3.979, 18.095], [-5.951, 6.658, 18.098], [-3.272, 5.314, 18.111], [-1.94, 1.296, 18.109], [-7.281, 3.973, 18.088], [-4.627, 2.638, 18.092], [0.062, 8.661, 19.603], [2.738, 7.312, 19.607], [-2.608, 9.988, 19.606], [-1.276, 5.979, 19.606], [1.393, 4.647, 19.612], [-3.938, 7.313, 19.608], [-2.608, 3.307, 19.609], [0.067, 1.978, 19.604], [-5.283, 4.648, 19.607], [0.721, 6.647, 21.101], [-4.617, 9.318, 21.122], [-1.934, 7.986, 21.095], [-0.608, 3.975, 21.164], [-5.956, 6.655, 21.104], [-3.276, 5.301, 21.125], [-1.931, 1.311, 21.103], [-7.295, 3.977, 21.112], [-4.616, 2.646, 21.122]]}, "structure_relaxed_in_r2scan": {"lattice_angstrom": [[4.01, 8.019, 0.0], [-8.019, 4.01, 0.0], [-2.651, -0.092, 39.17]], "species": ["Ga", "Ga", "Ga", "Ga", "Ga", "Ga", "Ga", "Ga", "Ga", "Rh", "Rh", "Rh", "Rh", "Rh", "Rh", "Rh", "Rh", "Rh", "Ga", "Ga", "Ga", "Ga", "Ga", "Ga", "Ga", "Ga", "Ga", "As", "As", "As", "As", "As", "Ga", "Ga", "Ga", "Ga", "Ga", "As", "As", "As", "As", "As", "Ga", "Ga", "Ga", "Ga", "Ga", "As", "As", "As", "As", "As", "Ga", "Ga", "Ga", "Ga", "Ga", "As", "As", "As", "As", "As", "Ga", "Ga", "Ga", "Ga", "Ga", "As", "As", "As", "As", "As", "Ga", "Ga", "Ga", "Ga", "Ga", "As", "As", "As", "As", "As", "Ga", "Ga", "Ga", "Ga", "Ga", "As", "As", "As", "As", "As", "Ga", "Ga", "Ga", "Ga", "Ga", "As", "As", "As", "As", "As", "Ga", "Ga", "Ga", "Ga", "Ga", "As", "As", "As", "As", "As", "Ga", "Ga", "Ga", "Ga", "Ga", "Ga", "Ga", "Ga", "Ga", "Rh", "Rh", "Rh", "Rh", "Rh", "Rh", "Rh", "Rh", "Rh", "Ga", "Ga", "Ga", "Ga", "Ga", "Ga", "Ga", "Ga", "Ga", "Rh", "Rh", "Rh", "Rh", "Rh", "Rh", "Rh", "Rh", "Rh", "Ga", "Ga", "Ga", "Ga", "Ga", "Ga", "Ga", "Ga", "Ga", "Rh", "Rh", "Rh", "Rh", "Rh", "Rh", "Rh", "Rh", "Rh"], "cartesian_positions_angstrom": [[-1.277, 7.399, -16.576], [-3.972, 2.067, -16.57], [-1.272, 0.739, -16.571], [-2.651, 4.728, -16.561], [-6.654, 3.39, -16.568], [1.37, 6.043, -16.547], [-3.989, 8.744, -16.537], [-5.291, 6.086, -16.534], [0.066, 3.377, -16.526], [0.721, 8.095, -15.089], [-3.277, 6.753, -15.06], [3.362, 6.755, -15.079], [-7.255, 5.4, -15.038], [-0.638, 5.348, -15.037], [-1.976, 9.402, -15.002], [-1.963, 2.715, -14.983], [-4.657, 4.031, -15.017], [-5.963, 8.07, -14.774], [-1.263, 7.367, -13.607], [1.33, 6.147, -13.546], [-2.681, 4.717, -13.559], [-1.22, 0.736, -13.546], [-3.975, 2.027, -13.544], [-6.704, 3.373, -13.535], [-3.938, 8.729, -13.473], [-5.198, 6.072, -13.476], [0.022, 3.415, -13.45], [-0.172, 1.958, -11.456], [-3.807, 10.14, -11.456], [-4.014, 5.334, -11.365], [-0.015, 6.944, -11.325], [0.029, 9.49, -11.124], [-6.1, 5.857, -10.04], [2.133, 6.189, -10.004], [-2.089, 6.148, -10.008], [-1.974, 2.049, -9.829], [-2.022, 9.934, -9.828], [1.99, 4.012, -8.71], [-1.998, 4.111, -8.548], [-6.031, 3.966, -8.474], [2.071, 8.06, -8.415], [-2.062, 7.988, -8.397], [0.029, 4.023, -7.168], [-3.994, 4.035, -7.106], [-4.112, 8.011, -7.106], [0.009, 8.004, -7.063], [-7.981, 3.998, -7.006], [-4.005, 2.018, -5.681], [-4.029, 6.019, -5.668], [-4.024, 9.994, -5.65], [0.013, 2.039, -5.677], [0.012, 5.991, -5.674], [2.005, 6.015, -4.253], [-2.005, 2.005, -4.253], [-2.005, 6.015, -4.253], [-2.005, 10.024, -4.253], [-6.015, 6.015, -4.253], [2.005, 8.019, -2.835], [-2.005, 4.01, -2.835], [-2.005, 8.019, -2.835], [-6.015, 4.01, -2.835], [2.005, 4.01, -2.835], [-4.01, 8.019, -1.418], [4.01, 8.019, -1.418], [0.0, 4.01, -1.418], [0.0, 8.019, -1.418], [-4.01, 4.01, -1.418], [-4.01, 10.024, 0.0], [0.0, 2.005, 0.0], [0.0, 6.015, 0.0], [-4.01, 2.005, 0.0], [-4.01, 6.015, 0.0], [-2.005, 6.015, 1.418], [-2.005, 10.024, 1.418], [-6.015, 6.015, 1.418], [2.005, 6.015, 1.418], [-2.005, 2.005, 1.418], [-2.005, 8.019, 2.835], [-6.015, 4.01, 2.835], [2.005, 4.01, 2.835], [2.005, 8.019, 2.835], [-2.005, 4.01, 2.835], [0.0, 4.01, 4.253], [0.0, 8.019, 4.253], [-4.01, 4.01, 4.253], [-4.01, 8.019, 4.253], [0.0, 0.0, 4.253], [-0.029, 6.029, 5.652], [-4.031, 1.993, 5.675], [-4.004, 6.035, 5.67], [-3.975, 10.011, 5.678], [0.014, 2.001, 5.683], [1.994, 5.976, 7.008], [-2.019, 1.996, 7.066], [-2.012, 6.116, 7.109], [-5.988, 6.001, 7.11], [-1.99, 9.996, 7.169], [-2.034, 4.067, 8.403], [2.048, 7.953, 8.419], [1.963, 4.027, 8.48], [-5.911, 4.003, 8.551], [-2.001, 8.036, 8.711], [-0.089, 4.029, 9.836], [-3.962, 11.998, 9.834], [-3.875, 4.094, 10.014], [0.175, 7.892, 10.006], [-4.164, 8.107, 10.046], [-0.532, 1.975, 11.13], [-3.08, 2.015, 11.33], [-4.684, 6.02, 11.376], [0.121, 5.818, 11.461], [-4.047, 10.198, 11.464], [-2.589, 10.006, 13.459], [-3.939, 7.207, 13.488], [-1.288, 5.955, 13.481], [1.378, 4.703, 13.541], [0.035, 1.968, 13.548], [2.746, 7.242, 13.55], [-5.302, 4.695, 13.568], [0.141, 8.703, 13.556], [-2.642, 3.269, 13.616], [-1.944, 7.978, 14.803], [-7.301, 3.972, 14.991], [-5.978, 6.67, 15.031], [-0.61, 3.982, 14.996], [-4.664, 2.652, 15.04], [-4.614, 9.272, 15.046], [-3.26, 5.288, 15.067], [0.743, 6.669, 15.083], [-1.921, 1.283, 15.104], [-3.931, 7.303, 16.544], [-2.629, 9.972, 16.541], [-1.269, 5.992, 16.548], [-5.285, 4.658, 16.572], [0.037, 8.661, 16.56], [1.392, 4.654, 16.576], [2.752, 7.288, 16.582], [0.072, 1.97, 16.576], [-2.614, 3.287, 16.584], [0.724, 6.651, 18.097], [-4.616, 9.315, 18.101], [-1.95, 7.984, 18.036], [-0.602, 3.969, 18.072], [-5.947, 6.65, 18.08], [-3.27, 5.308, 18.092], [-1.938, 1.294, 18.099], [-7.286, 3.973, 18.077], [-4.624, 2.635, 18.083], [0.06, 8.655, 19.584], [2.736, 7.31, 19.593], [-2.611, 9.986, 19.586], [-1.275, 5.972, 19.59], [1.391, 4.641, 19.596], [-3.939, 7.308, 19.589], [-2.604, 3.303, 19.596], [0.068, 1.974, 19.592], [-5.281, 4.643, 19.592], [0.724, 6.644, 21.085], [-4.618, 9.319, 21.107], [-1.94, 7.986, 21.077], [-0.599, 3.967, 21.141], [-5.947, 6.649, 21.088], [-3.273, 5.296, 21.107], [-1.934, 1.301, 21.09], [-7.291, 3.972, 21.094], [-4.612, 2.636, 21.105]]}}, {"contact_face": "(110)", "contact_strains_percent": [0.1, -5.6], "area_angstrom2": 48.2, "formula": "As21Ga52Rh28", "electron_barrier_eV": 0.69, "hole_barrier_eV": 0.53, "interface_energy_J_per_m2": 0.91, "k_mesh": [6, 4, 1], "largest_force_eV_per_angstrom": 0.039, "relaxation_settled": true, "thickest_mixed_layer_angstrom": 0.0, "contact_atoms": 56, "contact_atoms_over_3.6_angstrom_from_the_semiconductors": 40, "structure_from_the_learned_potential": {"lattice_angstrom": [[4.01, 4.01, 0.0], [-8.019, 4.01, 0.0], [4.979, -1.023, 37.332]], "species": ["Ga", "Ga", "Ga", "Ga", "Rh", "Rh", "Rh", "Rh", "Rh", "Rh", "Rh", "Ga", "Ga", "Ga", "Ga", "Rh", "Ga", "Ga", "Ga", "As", "As", "As", "Ga", "Ga", "Ga", "As", "As", "As", "Ga", "Ga", "Ga", "As", "As", "As", "Ga", "Ga", "Ga", "As", "As", "As", "Ga", "Ga", "Ga", "As", "As", "As", "Ga", "Ga", "Ga", "As", "As", "As", "Ga", "Ga", "Ga", "As", "As", "As", "Ga", "Ga", "Ga", "Rh", "Ga", "Ga", "Ga", "Rh", "Ga", "Rh", "Rh", "Rh", "Rh", "Rh", "Rh", "Ga", "Ga", "Ga", "Ga", "Rh", "Ga", "Rh", "Ga", "Rh", "Ga", "Rh", "Ga", "Rh", "Ga", "Rh", "Ga", "Rh", "Ga", "Rh", "Ga", "Rh", "Ga", "Rh", "Ga", "Rh", "Ga", "Rh", "Ga"], "cartesian_positions_angstrom": [[-0.003, 4.025, -14.345], [-2.007, 2.02, -14.349], [-5.019, 5.028, -14.202], [-3.006, 7.032, -14.202], [0.514, 1.501, -14.389], [-4.53, 2.539, -14.387], [2.53, 3.496, -14.336], [-2.536, 4.553, -14.338], [1.018, 5.056, -12.245], [-1.023, 2.99, -12.245], [-6.016, 4.028, -12.055], [1.428, 2.567, -12.14], [-1.428, 5.484, -12.141], [-0.479, 0.509, -12.089], [-3.532, 3.528, -12.09], [-4.004, 6.025, -11.884], [-2.01, 2.003, -10.102], [-5.455, 5.846, -9.877], [-2.574, 6.168, -9.863], [2.047, 3.979, -8.617], [-2.042, 4.028, -8.613], [-6.011, 4.005, -8.391], [0.004, 4.007, -7.195], [3.945, 4.057, -7.047], [-3.941, 3.956, -7.042], [-4.008, 6.012, -5.68], [-0.011, 2.052, -5.678], [-3.998, 1.95, -5.677], [-2.005, 2.005, -4.253], [-2.005, 6.015, -4.253], [-6.015, 6.015, -4.253], [-2.005, 4.01, -2.835], [-6.015, 4.01, -2.835], [2.005, 4.01, -2.835], [0.0, 0.0, -1.418], [0.0, 4.01, -1.418], [-4.01, 4.01, -1.418], [0.0, 2.005, 0.0], [0.0, 6.015, 0.0], [-4.01, 6.015, 0.0], [-2.005, 6.015, 1.418], [2.005, 2.005, 1.418], [-2.005, 2.005, 1.418], [-6.015, 4.01, 2.835], [2.005, 4.01, 2.835], [-2.005, 4.01, 2.835], [0.0, 4.01, 4.253], [-4.01, 4.01, 4.253], [0.0, 0.0, 4.253], [0.048, 6.003, 5.677], [-4.012, 6.014, 5.68], [-0.05, 2.016, 5.677], [-1.956, 5.956, 7.043], [1.952, 2.072, 7.047], [-2.006, 2.003, 7.193], [-6.02, 4.01, 8.397], [-2.028, 4.052, 8.608], [2.024, 3.969, 8.616], [-4.164, 4.589, 9.855], [-3.858, 7.462, 9.878], [-0.012, 4.022, 10.1], [-4.043, 6.007, 11.883], [-1.545, 5.537, 12.092], [1.475, 2.488, 12.089], [-3.503, 3.437, 12.133], [-6.063, 4.012, 12.062], [-0.584, 0.579, 12.139], [0.935, 4.998, 12.242], [-1.008, 3.028, 12.244], [2.493, 3.486, 14.339], [-2.574, 4.54, 14.337], [-4.569, 2.526, 14.387], [0.478, 1.492, 14.39], [-5.052, 5.012, 14.204], [-3.048, 7.024, 14.205], [-0.04, 4.013, 14.348], [-2.045, 2.009, 14.346], [-4.05, 6.016, 16.469], [-3.549, 3.516, 16.496], [0.964, 5.013, 16.524], [1.47, 2.508, 16.5], [-6.055, 4.012, 16.492], [-1.549, 5.516, 16.498], [-1.045, 3.011, 16.518], [-0.54, 0.498, 16.497], [2.467, 3.509, 18.667], [-5.05, 5.013, 18.642], [-4.551, 2.506, 18.673], [-0.038, 4.011, 18.691], [0.462, 1.504, 18.666], [-3.047, 7.016, 18.642], [-2.545, 4.51, 18.66], [-2.044, 2.004, 18.691], [0.964, 5.01, 20.865], [1.466, 2.51, 20.834], [-6.052, 4.006, 20.814], [-1.535, 5.511, 20.837], [-1.04, 3.004, 20.841], [-0.544, 0.499, 20.837], [-4.048, 6.014, 20.809], [-3.546, 3.5, 20.834]]}, "structure_relaxed_in_r2scan": {"lattice_angstrom": [[4.01, 4.01, 0.0], [-8.019, 4.01, 0.0], [4.977, -1.012, 37.315]], "species": ["Ga", "Ga", "Ga", "Ga", "Rh", "Rh", "Rh", "Rh", "Rh", "Rh", "Rh", "Ga", "Ga", "Ga", "Ga", "Rh", "Ga", "Ga", "Ga", "As", "As", "As", "Ga", "Ga", "Ga", "As", "As", "As", "Ga", "Ga", "Ga", "As", "As", "As", "Ga", "Ga", "Ga", "As", "As", "As", "Ga", "Ga", "Ga", "As", "As", "As", "Ga", "Ga", "Ga", "As", "As", "As", "Ga", "Ga", "Ga", "As", "As", "As", "Ga", "Ga", "Ga", "Rh", "Ga", "Ga", "Ga", "Rh", "Ga", "Rh", "Rh", "Rh", "Rh", "Rh", "Rh", "Ga", "Ga", "Ga", "Ga", "Rh", "Ga", "Rh", "Ga", "Rh", "Ga", "Rh", "Ga", "Rh", "Ga", "Rh", "Ga", "Rh", "Ga", "Rh", "Ga", "Rh", "Ga", "Rh", "Ga", "Rh", "Ga", "Rh", "Ga"], "cartesian_positions_angstrom": [[-0.004, 4.022, -14.31], [-2.009, 2.018, -14.31], [-5.026, 5.024, -14.211], [-3.0, 7.033, -14.21], [0.509, 1.507, -14.388], [-4.528, 2.53, -14.386], [2.538, 3.49, -14.316], [-2.545, 4.556, -14.32], [1.03, 5.046, -12.227], [-1.035, 2.995, -12.228], [-6.015, 4.029, -12.106], [1.413, 2.559, -12.103], [-1.416, 5.486, -12.102], [-0.48, 0.512, -12.071], [-3.534, 3.517, -12.072], [-4.003, 6.022, -11.936], [-2.01, 2.004, -10.076], [-5.468, 5.82, -9.897], [-2.56, 6.194, -9.884], [2.051, 3.974, -8.604], [-2.05, 4.034, -8.598], [-6.011, 4.006, -8.371], [0.002, 4.006, -7.19], [3.949, 4.056, -7.038], [-3.948, 3.957, -7.032], [-4.009, 6.013, -5.672], [-0.011, 2.053, -5.67], [-3.999, 1.95, -5.669], [-2.005, 2.005, -4.253], [-2.005, 6.015, -4.253], [-6.015, 6.015, -4.253], [-2.005, 4.01, -2.835], [-6.015, 4.01, -2.835], [2.005, 4.01, -2.835], [0.0, 0.0, -1.418], [0.0, 4.01, -1.418], [-4.01, 4.01, -1.418], [0.0, 2.005, 0.0], [0.0, 6.015, 0.0], [-4.01, 6.015, 0.0], [-2.005, 6.015, 1.418], [2.005, 2.005, 1.418], [-2.005, 2.005, 1.418], [-6.015, 4.01, 2.835], [2.005, 4.01, 2.835], [-2.005, 4.01, 2.835], [0.0, 4.01, 4.253], [-4.01, 4.01, 4.253], [0.0, 0.0, 4.253], [0.052, 6.004, 5.67], [-4.012, 6.014, 5.672], [-0.052, 2.016, 5.672], [-1.957, 5.952, 7.033], [1.956, 2.068, 7.04], [-2.006, 2.002, 7.192], [-6.019, 4.006, 8.368], [-2.037, 4.053, 8.6], [2.034, 3.967, 8.61], [-4.195, 4.58, 9.871], [-3.822, 7.467, 9.894], [-0.009, 4.014, 10.078], [-4.036, 6.0, 11.936], [-1.534, 5.536, 12.078], [1.475, 2.484, 12.075], [-3.506, 3.42, 12.106], [-6.061, 4.009, 12.094], [-0.576, 0.589, 12.108], [0.945, 4.982, 12.235], [-1.01, 3.04, 12.232], [2.505, 3.478, 14.323], [-2.578, 4.543, 14.321], [-4.564, 2.518, 14.393], [0.481, 1.496, 14.395], [-5.05, 5.004, 14.21], [-3.044, 7.028, 14.211], [-0.036, 4.011, 14.318], [-2.041, 2.008, 14.314], [-4.047, 6.016, 16.48], [-3.548, 3.517, 16.484], [0.972, 5.006, 16.493], [1.474, 2.509, 16.49], [-6.051, 4.011, 16.516], [-1.549, 5.517, 16.49], [-1.049, 3.02, 16.485], [-0.538, 0.497, 16.483], [2.466, 3.511, 18.663], [-5.05, 5.017, 18.661], [-4.544, 2.506, 18.669], [-0.038, 4.013, 18.662], [0.461, 1.505, 18.66], [-3.047, 7.02, 18.662], [-2.55, 4.521, 18.657], [-2.045, 2.007, 18.66], [0.963, 5.016, 20.84], [1.463, 2.515, 20.836], [-6.044, 4.006, 20.834], [-1.537, 5.517, 20.84], [-1.043, 3.011, 20.803], [-0.546, 0.505, 20.838], [-4.059, 6.026, 20.83], [-3.547, 3.506, 20.837]]}}, {"contact_face": "(110)", "contact_strains_percent": [5.6, -0.5], "area_angstrom2": 80.4, "formula": "As35Ga82Rh41", "electron_barrier_eV": 0.76, "hole_barrier_eV": 0.46, "interface_energy_J_per_m2": 1.07, "rough_electron_barriers_at_the_semiconductors_upper_and_lower_faces_from_the_field_in_its_middle_eV": [0.71, 0.82], "k_mesh": [4, 4, 1], "largest_force_eV_per_angstrom": 0.038, "relaxation_settled": true, "thickest_mixed_layer_angstrom": 0.0, "contact_atoms": 83, "contact_atoms_over_3.6_angstrom_from_the_semiconductors": 60, "structure_from_the_learned_potential": {"lattice_angstrom": [[4.01, 8.019, 0.0], [-8.019, 4.01, 0.0], [0.362, -0.157, 36.73]], "species": ["Ga", "Ga", "Ga", "Ga", "Ga", "Rh", "Ga", "Rh", "Rh", "Rh", "Rh", "Rh", "Rh", "Rh", "Rh", "Ga", "Ga", "Rh", "Ga", "Ga", "Ga", "Ga", "Rh", "Rh", "Ga", "Ga", "Ga", "Ga", "Ga", "As", "As", "As", "As", "As", "Ga", "Ga", "Ga", "Ga", "Ga", "As", "As", "As", "As", "As", "Ga", "Ga", "Ga", "Ga", "Ga", "As", "As", "As", "As", "As", "Ga", "Ga", "Ga", "Ga", "Ga", "As", "As", "As", "As", "As", "Ga", "Ga", "Ga", "Ga", "Ga", "As", "As", "As", "As", "As", "Ga", "Ga", "Ga", "Ga", "Ga", "As", "As", "As", "As", "As", "Ga", "Ga", "Ga", "Ga", "Ga", "As", "As", "As", "As", "As", "Ga", "Ga", "Ga", "Ga", "Ga", "Rh", "Ga", "Ga", "Ga", "Ga", "Ga", "Ga", "Rh", "Rh", "Rh", "Rh", "Rh", "Rh", "Rh", "Rh", "Rh", "Rh", "Ga", "Ga", "Ga", "Ga", "Ga", "Ga", "Rh", "Rh", "Rh", "Rh", "Rh", "Rh", "Ga", "Ga", "Ga", "Ga", "Ga", "Ga", "Rh", "Rh", "Rh", "Rh", "Rh", "Rh", "Ga", "Ga", "Ga", "Ga", "Ga", "Ga", "Rh", "Rh", "Rh", "Rh", "Rh", "Rh", "Ga", "Ga", "Ga", "Ga", "Ga", "Ga"], "cartesian_positions_angstrom": [[0.184, 6.798, -14.203], [-7.042, 5.541, -14.194], [-4.98, 9.574, -14.17], [-4.325, 4.1, -14.161], [-1.652, 2.782, -14.14], [0.639, 4.12, -14.27], [-2.434, 8.245, -14.038], [-2.688, 10.931, -14.229], [-0.14, 9.39, -14.229], [2.618, 8.24, -14.222], [-2.084, 5.388, -14.221], [-4.614, 6.978, -14.218], [1.595, 6.182, -12.258], [-5.639, 4.95, -12.228], [-2.95, 3.264, -12.128], [-5.942, 7.661, -12.14], [-4.053, 11.733, -12.102], [-1.161, 7.325, -12.082], [-1.3, 10.302, -12.071], [-0.614, 4.791, -12.066], [1.074, 8.683, -12.045], [-3.42, 6.048, -12.048], [-0.154, 2.27, -11.964], [-3.7, 9.293, -11.866], [-1.727, 2.133, -10.058], [-6.515, 5.914, -10.038], [2.457, 5.901, -9.991], [-1.78, 6.199, -9.93], [-2.579, 9.86, -9.772], [2.081, 8.036, -8.622], [-6.098, 3.954, -8.571], [-1.978, 4.101, -8.591], [-6.01, 7.927, -8.557], [-1.996, 8.008, -8.343], [-4.024, 4.011, -7.175], [0.019, 4.042, -7.108], [3.981, 8.037, -7.067], [0.118, 8.035, -7.095], [-4.073, 7.946, -7.025], [-3.99, 2.026, -5.702], [-4.023, 5.951, -5.657], [-4.027, 10.012, -5.674], [-0.002, 2.029, -5.674], [0.018, 6.03, -5.676], [2.005, 6.015, -4.253], [-2.005, 2.005, -4.253], [-2.005, 6.015, -4.253], [-2.005, 10.024, -4.253], [-6.015, 6.015, -4.253], [2.005, 8.019, -2.835], [-2.005, 4.01, -2.835], [-2.005, 8.019, -2.835], [-6.015, 4.01, -2.835], [2.005, 4.01, -2.835], [-4.01, 8.019, -1.418], [4.01, 8.019, -1.418], [0.0, 4.01, -1.418], [0.0, 8.019, -1.418], [-4.01, 4.01, -1.418], [-4.01, 10.024, 0.0], [0.0, 2.005, 0.0], [0.0, 6.015, 0.0], [-4.01, 2.005, 0.0], [-4.01, 6.015, 0.0], [-2.005, 6.015, 1.418], [-2.005, 10.024, 1.418], [-6.015, 6.015, 1.418], [2.005, 6.015, 1.418], [-2.005, 2.005, 1.418], [-2.005, 8.019, 2.835], [-6.015, 4.01, 2.835], [2.005, 4.01, 2.835], [2.005, 8.019, 2.835], [-2.005, 4.01, 2.835], [0.0, 4.01, 4.253], [0.0, 8.019, 4.253], [-4.01, 4.01, 4.253], [-4.01, 8.019, 4.253], [0.0, 0.0, 4.253], [0.014, 6.012, 5.682], [-4.027, 2.009, 5.66], [-3.995, 6.009, 5.659], [-4.026, 10.026, 5.682], [-0.002, 2.004, 5.705], [-2.0, 5.986, 7.077], [-2.014, 10.057, 7.077], [-5.968, 6.021, 7.093], [-2.055, 2.002, 7.095], [2.004, 6.02, 7.124], [-2.008, 8.021, 8.458], [1.995, 4.005, 8.568], [-2.039, 3.986, 8.562], [-5.986, 4.036, 8.563], [2.011, 8.028, 8.575], [-0.033, 3.458, 9.906], [0.034, 0.558, 9.918], [-3.975, 8.267, 9.93], [-0.042, 7.763, 9.931], [-4.013, 4.007, 10.115], [-0.008, 2.021, 11.973], [-3.645, 11.239, 12.086], [-0.403, 4.784, 12.089], [-1.064, 9.951, 12.116], [-2.976, 6.071, 12.118], [1.598, 8.841, 12.163], [-5.632, 7.195, 12.163], [-0.601, 7.377, 12.218], [-3.433, 8.645, 12.222], [-5.294, 4.636, 12.23], [-2.76, 3.375, 12.236], [2.994, 8.041, 14.199], [0.99, 3.988, 14.21], [-2.406, 10.641, 14.254], [-1.636, 5.386, 14.256], [0.297, 9.341, 14.328], [-4.341, 6.683, 14.328], [-4.79, 9.383, 14.131], [0.749, 6.647, 14.133], [-6.734, 5.33, 14.174], [-1.31, 2.68, 14.175], [-2.017, 8.011, 14.247], [-4.029, 4.003, 14.254], [-3.372, 8.688, 16.331], [-5.385, 4.652, 16.305], [1.986, 6.008, 16.277], [-0.014, 1.993, 16.323], [-0.675, 7.334, 16.337], [-2.663, 3.349, 16.299], [-1.044, 10.019, 16.325], [-2.999, 6.002, 16.325], [-3.713, 11.359, 16.297], [-5.711, 7.344, 16.311], [1.672, 8.676, 16.307], [-0.33, 4.664, 16.3], [-4.348, 6.676, 18.382], [-2.364, 10.703, 18.384], [0.999, 4.01, 18.387], [2.974, 7.993, 18.388], [-1.687, 5.312, 18.387], [0.311, 9.347, 18.377], [-2.027, 8.013, 18.378], [-4.019, 3.995, 18.379], [-4.705, 9.355, 18.39], [-6.684, 5.337, 18.386], [0.653, 6.668, 18.394], [-1.354, 2.654, 18.379], [-5.323, 4.699, 20.461], [-3.332, 8.736, 20.45], [-0.008, 1.988, 20.427], [1.982, 6.011, 20.477], [-2.7, 3.27, 20.461], [-0.734, 7.303, 20.447], [-3.015, 5.998, 20.469], [-1.027, 10.02, 20.452], [-5.656, 7.351, 20.452], [-3.698, 11.377, 20.466], [-0.36, 4.654, 20.454], [1.63, 8.664, 20.46]]}, "structure_relaxed_in_r2scan": {"lattice_angstrom": [[4.01, 8.019, 0.0], [-8.019, 4.01, 0.0], [0.391, -0.095, 36.694]], "species": ["Ga", "Ga", "Ga", "Ga", "Ga", "Rh", "Ga", "Rh", "Rh", "Rh", "Rh", "Rh", "Rh", "Rh", "Rh", "Ga", "Ga", "Rh", "Ga", "Ga", "Ga", "Ga", "Rh", "Rh", "Ga", "Ga", "Ga", "Ga", "Ga", "As", "As", "As", "As", "As", "Ga", "Ga", "Ga", "Ga", "Ga", "As", "As", "As", "As", "As", "Ga", "Ga", "Ga", "Ga", "Ga", "As", "As", "As", "As", "As", "Ga", "Ga", "Ga", "Ga", "Ga", "As", "As", "As", "As", "As", "Ga", "Ga", "Ga", "Ga", "Ga", "As", "As", "As", "As", "As", "Ga", "Ga", "Ga", "Ga", "Ga", "As", "As", "As", "As", "As", "Ga", "Ga", "Ga", "Ga", "Ga", "As", "As", "As", "As", "As", "Ga", "Ga", "Ga", "Ga", "Ga", "Rh", "Ga", "Ga", "Ga", "Ga", "Ga", "Ga", "Rh", "Rh", "Rh", "Rh", "Rh", "Rh", "Rh", "Rh", "Rh", "Rh", "Ga", "Ga", "Ga", "Ga", "Ga", "Ga", "Rh", "Rh", "Rh", "Rh", "Rh", "Rh", "Ga", "Ga", "Ga", "Ga", "Ga", "Ga", "Rh", "Rh", "Rh", "Rh", "Rh", "Rh", "Ga", "Ga", "Ga", "Ga", "Ga", "Ga", "Rh", "Rh", "Rh", "Rh", "Rh", "Rh", "Ga", "Ga", "Ga", "Ga", "Ga", "Ga"], "cartesian_positions_angstrom": [[0.147, 6.726, -14.214], [-7.052, 5.482, -14.21], [-4.984, 9.499, -14.133], [-4.37, 4.038, -14.192], [-1.67, 2.725, -14.158], [0.619, 4.058, -14.286], [-2.515, 8.193, -13.996], [-2.729, 10.871, -14.234], [-0.21, 9.306, -14.233], [2.584, 8.196, -14.196], [-2.12, 5.305, -14.244], [-4.651, 6.867, -14.244], [1.562, 6.114, -12.268], [-5.664, 4.905, -12.237], [-2.972, 3.199, -12.162], [-5.905, 7.624, -12.158], [-4.077, 11.781, -12.079], [-1.198, 7.232, -12.113], [-1.334, 10.329, -12.052], [-0.631, 4.76, -12.067], [0.99, 8.604, -12.049], [-3.409, 5.885, -12.039], [-0.141, 2.281, -11.99], [-3.685, 9.417, -11.791], [-1.77, 2.179, -10.094], [-6.504, 5.892, -10.05], [2.468, 5.917, -9.993], [-1.845, 6.252, -9.908], [-2.594, 9.912, -9.685], [2.07, 8.055, -8.636], [-6.081, 3.998, -8.504], [-1.968, 4.119, -8.571], [-6.006, 7.931, -8.568], [-1.983, 8.033, -8.288], [-4.003, 4.031, -7.153], [0.022, 4.047, -7.11], [3.971, 8.058, -7.06], [0.138, 8.035, -7.08], [-4.079, 7.959, -7.022], [-3.988, 2.035, -5.694], [-4.018, 5.97, -5.645], [-4.032, 10.025, -5.672], [-0.005, 2.044, -5.663], [0.024, 6.03, -5.667], [2.005, 6.015, -4.253], [-2.005, 2.005, -4.253], [-2.005, 6.015, -4.253], [-2.005, 10.024, -4.253], [-6.015, 6.015, -4.253], [2.005, 8.019, -2.835], [-2.005, 4.01, -2.835], [-2.005, 8.019, -2.835], [-6.015, 4.01, -2.835], [2.005, 4.01, -2.835], [-4.01, 8.019, -1.418], [4.01, 8.019, -1.418], [0.0, 4.01, -1.418], [0.0, 8.019, -1.418], [-4.01, 4.01, -1.418], [-4.01, 10.024, 0.0], [0.0, 2.005, 0.0], [0.0, 6.015, 0.0], [-4.01, 2.005, 0.0], [-4.01, 6.015, 0.0], [-2.005, 6.015, 1.418], [-2.005, 10.024, 1.418], [-6.015, 6.015, 1.418], [2.005, 6.015, 1.418], [-2.005, 2.005, 1.418], [-2.005, 8.019, 2.835], [-6.015, 4.01, 2.835], [2.005, 4.01, 2.835], [2.005, 8.019, 2.835], [-2.005, 4.01, 2.835], [0.0, 4.01, 4.253], [0.0, 8.019, 4.253], [-4.01, 4.01, 4.253], [-4.01, 8.019, 4.253], [0.0, 0.0, 4.253], [0.035, 6.019, 5.682], [-4.023, 2.011, 5.649], [-3.984, 6.012, 5.644], [-4.018, 10.03, 5.68], [0.004, 2.005, 5.706], [-1.989, 5.993, 7.055], [-2.002, 10.077, 7.071], [-5.949, 6.014, 7.084], [-2.056, 2.006, 7.094], [2.022, 6.049, 7.14], [-1.989, 8.029, 8.435], [2.025, 4.011, 8.54], [-2.04, 4.008, 8.536], [-5.975, 4.045, 8.555], [2.034, 8.064, 8.596], [-0.014, 3.282, 9.771], [0.072, 0.558, 10.011], [-3.946, 8.277, 9.924], [-0.033, 7.711, 9.928], [-4.003, 3.974, 10.095], [0.069, 2.285, 12.007], [-3.712, 11.112, 11.98], [-0.432, 4.769, 12.078], [-1.056, 9.925, 12.108], [-3.009, 6.002, 12.11], [1.607, 8.765, 12.159], [-5.614, 7.251, 12.157], [-0.625, 7.288, 12.214], [-3.412, 8.585, 12.232], [-5.274, 4.674, 12.198], [-2.806, 3.257, 12.212], [3.023, 8.078, 14.152], [1.002, 4.009, 14.243], [-2.411, 10.642, 14.192], [-1.684, 5.306, 14.256], [0.253, 9.25, 14.316], [-4.347, 6.668, 14.327], [-4.779, 9.395, 14.103], [0.75, 6.617, 14.114], [-6.734, 5.314, 14.13], [-1.316, 2.672, 14.161], [-2.022, 7.957, 14.236], [-4.049, 3.972, 14.219], [-3.371, 8.685, 16.293], [-5.395, 4.627, 16.275], [1.982, 5.986, 16.258], [-0.022, 1.973, 16.304], [-0.701, 7.259, 16.328], [-2.705, 3.28, 16.27], [-1.069, 10.0, 16.282], [-3.018, 5.958, 16.301], [-3.721, 11.338, 16.25], [-5.717, 7.332, 16.293], [1.671, 8.637, 16.265], [-0.347, 4.632, 16.293], [-4.352, 6.654, 18.339], [-2.385, 10.664, 18.342], [1.002, 4.003, 18.379], [2.962, 7.972, 18.351], [-1.716, 5.259, 18.36], [0.287, 9.299, 18.328], [-2.044, 7.995, 18.341], [-4.037, 3.955, 18.344], [-4.708, 9.339, 18.361], [-6.697, 5.32, 18.348], [0.654, 6.643, 18.374], [-1.363, 2.624, 18.343], [-5.351, 4.646, 20.39], [-3.348, 8.712, 20.414], [-0.017, 1.957, 20.387], [1.996, 6.023, 20.461], [-2.714, 3.224, 20.406], [-0.738, 7.284, 20.385], [-3.022, 5.98, 20.429], [-1.051, 9.992, 20.417], [-5.649, 7.334, 20.423], [-3.712, 11.362, 20.442], [-0.366, 4.636, 20.422], [1.616, 8.65, 20.438]]}}], "notes_on_the_results": {"notes": ["the chemical potentials given are in the middle of the range that the two crystals allow; the search could add or remove atoms at those, as if from a reservoir, and the interface energy includes what that gained; had the two crystals been their only source, with pure elements left over, the same cells would give about 1.1 J/m², or less if those elements reacted in turn", "the calculated gap is 0.2 to 0.4 eV narrower than the measured one"]}, "run_times": ["structure search with the learned potential PET-MAD, 6 runs (101 to 208 atoms): 422 to 1,041 s each on 16 vCPUs (AMD EPYC, Intel Xeon).", "r²SCAN relaxation in our DFT code (208 atoms): 168 s on 60 vCPUs (AMD EPYC).", "r²SCAN single point in our DFT code (208 atoms): 1,055 s on 60 vCPUs (Intel Xeon).", "r²SCAN relaxation in our DFT code, 3 runs (101 to 166 atoms): 162 to 580 s each on 16 vCPUs (AMD EPYC, Intel Xeon).", "r²SCAN single point in our DFT code, 2 runs (158 to 166 atoms): 183 to 285 s each on 60 vCPUs (AMD EPYC).", "r²SCAN single point in our DFT code (101 atoms): 184 s on 16 vCPUs (AMD EPYC)."]}